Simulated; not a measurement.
{"formula": "CaH4P2O8", "space_group": "P-1", "property": "dielectric response", "method": {"name": "r²SCAN perturbation theory, at 0 K", "program": "dft", "known_error": "In our tests against measurements, in r²SCAN, electronic permittivities of main-group and closed-shell compounds were typically 4% too high (65 crystals), but no tested crystal was molecular or hydrogen-bonded."}, "notes": ["The indices and the reflectance, at normal incidence, hold well below the gap and above the vibrations, and the polarisability is by Clausius and Mossotti's relation. A single permittivity is a mean over directions, and the single index and the reflectance follow from the mean electronic permittivity. The principal indices are listed lowest first, and the birefringence is their spread.", "Tensors have x along a and y in the plane of a and b, and a Born tensor is that of the atom at its site's listed position, with a row for each direction of the field. An element's sites are numbered in the structure's order.", "The listed frequencies are harmonic, at Γ and transverse, with each degenerate set given once, and a negative one is imaginary. Stability away from Γ wasn't calculated.", "The remaining notes are on the crystal's structure and ground state.", "The gap in r²SCAN is typically 20 to 30% too narrow, by our tests."], "caution": "Some of these results are doubtful; see the notes after them.", "structure": {"cell": {"a": 5.551, "b": 7.545, "c": 8.225, "alpha": 110.09, "beta": 109.1, "gamma": 93.41}, "sites": [["Ca", "2i", 0.1872, 0.8133, 0.4177], ["H", "1a", 0, 0, 0], ["H", "1h", 0.5, 0.5, 0.5], ["H", "2i", 0.1434, 0.6242, 0.7705], ["H", "2i", 0.2384, 0.4834, 0.0087], ["H", "2i", 0.4124, 0.1766, 0.0629], ["P", "2i", 0.1725, 0.2345, 0.3116], ["P", "2i", 0.4833, 0.2429, 0.8418], ["O", "2i", 0.0346, 0.4159, 0.3218], ["O", "2i", 0.0416, 0.1023, 0.3725], ["O", "2i", 0.1623, 0.1376, 0.1111], ["O", "2i", 0.2338, 0.3194, 0.8141], ["O", "2i", 0.2784, 0.6032, 0.1227], ["O", "2i", 0.4353, 0.7887, 0.968], ["O", "2i", 0.4561, 0.3286, 0.4423], ["O", "2i", 0.4886, 0.073, 0.6814]], "relaxed_in": "r²SCAN", "starting_structure": "a calculated one from the Materials Project"}, "values": {"static_permittivity": null, "electronic_permittivity": 2.52, "ionic_permittivity": null, "refractive_index": 1.59, "principal_refractive_indices": [1.554, 1.591, 1.618], "birefringence": 0.064, "reflectance_below_the_gap": 0.052, "electronic_polarisability_Å3_per_formula_unit": 12.0, "static_permittivity_tensor": null, "electronic_permittivity_tensor": [[2.52, 0.03, -0.01], [0.03, 2.48, 0.09], [-0.01, 0.09, 2.56]], "born_charges_e": [{"site": "Ca", "mean": 2.52, "tensor": [[2.69, -0.01, -0.04], [0.02, 2.35, 0.06], [0.05, 0.05, 2.51]]}, {"site": "H1", "mean": 1.12, "tensor": [[0.59, 0.38, 0.54], [0.47, 1.03, 0.87], [0.86, 1.16, 1.73]]}, {"site": "H2", "mean": 1.1, "tensor": [[0.31, 0.6, 0.24], [0.15, 2.25, 0.8], [0.09, 1.13, 0.76]]}, {"site": "H3", "mean": 0.62, "tensor": [[0.69, 0.01, 0.35], [-0.08, 0.43, -0.07], [0.31, 0.05, 0.74]]}, {"site": "H4", "mean": 0.78, "tensor": [[0.48, -0.14, -0.21], [-0.18, 0.76, 0.61], [-0.21, 0.45, 1.09]]}, {"site": "H5", "mean": 0.79, "tensor": [[1.35, 0.35, -0.33], [0.47, 0.56, -0.15], [-0.58, -0.22, 0.45]]}, {"site": "P1", "mean": 3.47, "tensor": [[3.33, 0.02, -0.03], [0.17, 3.39, 0.13], [0.02, -0.15, 3.69]]}, {"site": "P2", "mean": 3.26, "tensor": [[3.25, -0.2, -0.22], [-0.12, 3.1, 0.02], [-0.16, 0.17, 3.43]]}, {"site": "O1", "mean": -1.33, "tensor": [[-1.35, 0.48, -0.16], [0.45, -1.61, 0.01], [-0.21, 0.04, -1.03]]}, {"site": "O2", "mean": -1.62, "tensor": [[-1.59, -0.38, 0.33], [-0.45, -1.91, 0.3], [0.3, 0.34, -1.37]]}, {"site": "O3", "mean": -1.77, "tensor": [[-1.53, -0.27, 0.19], [-0.36, -1.27, -0.5], [0.19, -0.53, -2.51]]}, {"site": "O4", "mean": -1.63, "tensor": [[-1.99, 0.42, -0.17], [0.49, -1.35, -0.24], [-0.11, -0.18, -1.55]]}, {"site": "O5", "mean": -1.41, "tensor": [[-1.34, -0.26, 0.09], [-0.38, -1.47, -0.53], [-0.02, -0.53, -1.41]]}, {"site": "O6", "mean": -1.45, "tensor": [[-1.42, -0.27, 0.12], [-0.26, -1.2, 0.53], [0.22, 0.45, -1.74]]}, {"site": "O7", "mean": -1.74, "tensor": [[-1.57, -0.37, -0.63], [-0.23, -2.0, -0.52], [-0.64, -0.6, -1.66]]}, {"site": "O8", "mean": -1.59, "tensor": [[-1.44, 0.11, 0.32], [0.16, -1.42, -0.48], [0.36, -0.49, -1.89]]}], "infrared_active_frequencies_cm-1": [-662, 97, 106, 121, 133, 144, 151, 171, 195, 211, 230, 243, 281, 353, 362, 402, 422, 464, 496, 521, 530, 555, 562, 662, 746, 820, 879, 887, 928, 958, 1030, 1074, 1083, 1096, 1123, 1167, 1197, 1226, 1271, 1339, 1464, 1521, 2961, 3069, 3482], "permittivity_that_each_adds": null, "other_optical_frequencies_cm-1": [105, 123, 128, 132, 155, 168, 171, 188, 194, 208, 222, 233, 252, 259, 345, 368, 411, 436, 473, 501, 528, 532, 537, 655, 676, 695, 834, 876, 896, 938, 955, 1025, 1056, 1090, 1153, 1181, 1190, 1267, 1290, 2966, 2995, 3488], "highest_polar_longitudinal_frequency_cm-1": 3506}, "measured": ["Measured: refractive index 1.548 (triclinic, single crystal, at 610 nm, least principal value).", "Measured: refractive index 1.601 (triclinic, at 589 nm, greatest principal value)."], "ground_state": {"method": "r²SCAN", "program": "dft", "energy_above_hull_meV_per_atom": 0, "magnetic_order": "none"}, "notes_on_the_results": {"notes": ["The static permittivity is too unsure to count as a result. A vibration at Γ is imaginary, at 662i cm⁻¹, so in r²SCAN the crystal would distort, unless zero-point motion or heat holds it. The ions' response holds only at a minimum. Moving the atoms along the vibration at 662i cm⁻¹ would lower the space group to P1. From the electrons and the real vibrations alone, the static permittivity would be principal values of 5.54, 6.70 and 7.94, with a mean of 6.73. That leaves out a polar vibration that came out imaginary or at zero, so a real crystal's value may be far higher for a field along that vibration's dipole.", "The lowest optical vibration's kinetic energy is 69% H, 18% P and 13% O, and the highest one's 94% H.", "By site, the lowest vibration's kinetic energy is 38% H1, 30% H2 and 18% P1.", "A proton lies in a short hydrogen bond, which harmonic vibrations describe poorly.", "The structure's symmetry forbids piezoelectricity.", "The remaining notes are on the crystal's structure and ground state.", "Learned potentials relaxed some other structures of this formula and put them higher, and DFT didn't calculate them, so one may still be lower."]}, "run_times": {"this_property": ["r²SCAN DFPT Γ-point phonons, permittivity and Born charges with their ground state (30 atoms, 36 k-points, further k-points of its own for the field's response): 58 s on 16 vCPUs (AMD EPYC)."]}}